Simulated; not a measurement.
{"film": "amorphous SiO₂ with one OH group to six Si", "guest": "Pd", "method": "Plane-wave PAW DFT in our DFT code, at Γ, in fixed periodic cells with one added atom of the guest. Many starts were proposed by a learned potential, and r²SCAN found every structure here, with a cutoff of 330 eV, coarse grids and a held total spin. Energies are single points at those structures, with a free spin and the program's search for lower electronic states, in r²SCAN, r²SCAN+rVV10 and PBEsol at 570 eV, and in HSE06 and DD-PBE0 at 510 eV. (The cutoffs are smooth, and the program's warnings quote their upper ends, 10% higher.) Another method may prefer another site, spin or path than r²SCAN's. DD-PBE0 is PBE0 with 1/ε∞ of exact exchange, here 0.47. A full shell with a wide gap was tested for a magnetic state only in r²SCAN. There is no spin–orbit coupling, and no thermal or zero-point term. A cell's highest filled and lowest empty Kohn–Sham levels are given where they lie at the guest, shifted for its images, which can put them outside the gap.", "cells": "The film is modelled by 5 periodic cells, with no surface, which were chosen from 12 for a low energy and a wide gap. Each was built from chosen groups, with no dangling bond, by Wooten, Winer and Weaire's bond switching on our own rough springs, at a chosen 2.15 g/cm³, so its chemistry is assumed, and a deposited film has more defects. The learned potential PET-MAD-S 1.6 then relaxed each, with or without a brief anneal, and kept whichever of 60 or more local disturbances lowered it, and r²SCAN+rVV10 relaxed it to zero stress. This record uses 3 of them.", "check_against_measurements": "We found no measured energy of solution or charge level to check these against. Ten ions' bonds in silica, two silicate glasses and As₂Se₃ were a mean of 3.7% from those in X-ray absorption, and mostly too long, which missed our mark of 3%. The measured ions have compensating charges nearby, which these lack, and six are in a glass of another composition.", "known_errors": "Cells scatter by a median 0.14 eV, and in 10 trials another seed's first search moved the stablest energy by a mean of 0.15 eV (each about 6% of a typical one), and at worst by 0.65 eV. In cells four times as large, 9 energies at charge +1 moved by a mean of 0.02 eV (about 1%), 16 at +2 by 0.10 eV (2%), and 10 at higher charges by 0.25 eV (5%), and at worst by 0.53 eV. About a tenth of charged sites have a potential that is centred away from the guest, and can be further off. VASP's r²SCAN, at the same structures, differed from 21 energies of solution by a mean of 0.04 eV (1.5%). A search twice as hard found a site over 0.1 eV lower for 16 of 81 charges, and ended that much higher for 3. Real films have rarer and deeper sites, and other defects, than a few small cells do, and their density may differ.", "film_alone": {"atoms_in_a_cell": {"Si": 36, "O": 75, "H": 6}, "density_g_per_cm3": 2.2, "r²SCAN_permittivity_at_Γ_as_a_median_of_three_cells": {"static": 3.94, "optical": 2.13}, "gap_at_Γ_eV": {"r²SCAN": 6.36, "r²SCAN+rVV10": 6.23, "PBEsol": 5.64, "HSE06": 7.5, "DD-PBE0": 10.59}}, "definitions": "An energy of solution is that of moving one atom from its own crystal (fcc Pd, relaxed in each semilocal method on a dense mesh), or from the vacuum, to the lowest site found in a cell. Any electrons go to or from the middle of that method's gap. A real contact sets another Fermi level, and each eV higher adds the charge × 1 eV, so a negative energy needn't mean that the metal dissolves. A charge is the whole cell's, and needn't be the guest's oxidation state. Its images are corrected by Kumagai and Oba's scheme. Charges from −1 to +2 were tried. A learned potential relaxed over 100 starts in a cell, in its voids and its bonds, and at each charge r²SCAN relaxed the lowest few and some others. In cell 1 r²SCAN also started from low sites found there for Cr. The guest replaces no atom, so a slow reaction with the film could end lower. A charge has values only if r²SCAN leaves no loose electron, hole or spin in the film in at least half of the cells, though the film's own bonds may take up or give a pair of electrons. A level under 0 or over the gap lies in a band. Two of the film's atoms count as bonded up to 0.33 Å over their covalent radii's sum, unless both are Si, Ge, B or P and they share two or more N, O or C neighbours. A bond is listed as broken or made only if their distance also changes by over 0.5 Å, and a metal's contacts with metals, Si or Ge aren't listed.", "stablest_charge_at_mid-gap": {"r²SCAN": "+1", "r²SCAN+rVV10": "+1", "PBEsol": "0", "HSE06": "+1", "DD-PBE0": "+1"}, "its_mean_energy_of_solution_eV": {"from_its_crystal": {"r²SCAN": 2.47, "r²SCAN+rVV10": 2.42, "PBEsol": 2.9}, "from_the_free_atom": {"r²SCAN": -1.62, "r²SCAN+rVV10": -2.02, "PBEsol": -1.55, "HSE06": -1.26, "DD-PBE0": -1.82}}, "references'_moments_μB": {"an_atom_of_its_crystal": {"r²SCAN": 0.4, "r²SCAN+rVV10": 0.4, "PBEsol": 0.2}}, "mean_charge_levels_over_the_valence_edge_eV": {"r²SCAN": {"+2/+1": 0.23, "+1/0": 3.36, "0/−1": 4.79}, "r²SCAN+rVV10": {"+2/+1": 0.25, "+1/0": 3.35, "0/−1": 4.78}, "PBEsol": {"+2/+1": 0.23, "+1/0": 2.69, "0/−1": 4.45}, "HSE06": {"+2/+1": 0.93, "+1/0": 4.49, "0/−1": 5.69}, "DD-PBE0": {"+2/+1": 2.6, "+1/0": 6.87, "0/−1": 7.62}}, "methods_agree_on": {"the_stablest_charge": false, "the_sign_from_its_crystal": true, "the_sign_from_the_free_atom": true}, "by_charge": {"−1": {"mean_from_its_crystal_eV": {"r²SCAN": 4.26, "r²SCAN+rVV10": 4.32, "PBEsol": 4.53}, "mean_from_the_free_atom_eV": {"r²SCAN": 0.17, "r²SCAN+rVV10": -0.12, "PBEsol": 0.09, "HSE06": 1.41, "DD-PBE0": 2.07}, "r²SCAN_lowest_sites": {"cell 1": {"from_its_crystal_eV": 4.36, "charge_correction_in_that_eV": 0.41, "film's_bonds_changed": {"broken": {"O–H": 2}, "made": {"O–H": 1}}, "neighbours_Å": "H 1.55, O 2.15, H 2.18", "guest's_Bader_charge_e": 0.23, "cell's_moment_μB": 1.0, "guest's_Hirshfeld_moment_μB": 0.71, "highest_filled_level": {"over_the_film's_valence_edge_eV": 4.41, "share_on_the_guest": 0.54}, "lowest_empty_level": {"over_the_film's_valence_edge_eV": 5.64, "share_on_the_guest": 0.61}, "atoms_within_3.6_Å_of_the_guest_xyz": "H -1.19 0.33 -0.94; O 1.39 -0.70 1.48; H -1.70 0.42 1.30; H 0.16 -1.66 1.65; O -0.63 -2.21 1.32; O 0.83 2.52 -1.15; O -2.49 0.25 1.89; O 0.39 1.46 2.91; O 1.32 -2.73 -1.34; Si -0.60 2.92 -1.81; Si 2.83 -1.28 1.70"}, "cell 2": {"from_its_crystal_eV": 4.35, "charge_correction_in_that_eV": 0.43, "film's_bonds_changed": {"broken": {"Si–O": 1}}, "neighbours_Å": "O 2.15, Si 2.20", "guest's_Bader_charge_e": -0.29, "cell's_moment_μB": 1.0, "guest's_Hirshfeld_moment_μB": 0.6, "highest_filled_level": {"over_the_film's_valence_edge_eV": 4.61, "share_on_the_guest": 0.53}, "lowest_empty_level": {"over_the_film's_valence_edge_eV": 5.82, "share_on_the_guest": 0.58}, "atoms_within_3.6_Å_of_the_guest_xyz": "O 1.55 -1.29 -0.74; Si -1.54 -1.06 1.16; O -0.27 2.66 -0.75; O 0.35 1.04 -2.74; Si 2.97 -0.97 -0.12; H -1.23 2.78 -0.83; H 0.89 -2.69 -1.39; O 3.05 0.44 0.72; O -2.79 -1.53 0.15; O -2.76 0.48 -1.61; O -2.30 -0.10 2.31; Si 0.58 2.51 -2.12; Si -2.86 -1.12 -1.41; O -1.32 -2.51 1.95; O -1.83 -1.85 -2.39; O 1.28 -2.32 2.39"}, "cell 3": {"from_its_crystal_eV": 4.08, "charge_correction_in_that_eV": 0.34, "film's_bonds_changed": {"broken": {"O–H": 1}, "made": {"Si–O": 1}}, "neighbours_Å": "H 1.55, O 2.29", "guest's_Bader_charge_e": 0.2, "cell's_moment_μB": 1.0, "guest's_Hirshfeld_moment_μB": 0.71, "highest_filled_level": {"over_the_film's_valence_edge_eV": 4.35, "share_on_the_guest": 0.6}, "lowest_empty_level": {"over_the_film's_valence_edge_eV": 5.55, "share_on_the_guest": 0.63}, "atoms_within_3.6_Å_of_the_guest_xyz": "H 0.12 -1.36 0.75; O 0.07 1.90 -1.27; Si 1.60 1.69 -1.70; O 1.72 0.19 -2.32; O 0.06 1.23 2.70; O -2.70 -0.88 1.08; O -1.88 2.63 -0.24; O 2.76 1.90 -0.57; Si -1.45 2.67 -1.85; O -2.08 1.34 -2.60"}}}, "0": {"mean_from_its_crystal_eV": {"r²SCAN": 2.65, "r²SCAN+rVV10": 2.65, "PBEsol": 2.9}, "mean_from_the_free_atom_eV": {"r²SCAN": -1.44, "r²SCAN+rVV10": -1.79, "PBEsol": -1.55, "HSE06": -0.53, "DD-PBE0": -0.25}, "r²SCAN_lowest_sites": {"cell 1": {"from_its_crystal_eV": 2.87, "film's_bonds_changed": "none", "neighbours_Å": "O 2.24, O 2.27", "guest's_Bader_charge_e": 0.03, "cell's_moment_μB": 0, "highest_filled_level": {"over_the_film's_valence_edge_eV": 4.01, "share_on_the_guest": 0.87}, "atoms_within_3.6_Å_of_the_guest_xyz": "O 0.91 1.67 1.19; O -0.99 -1.68 -1.16; Si -0.34 2.28 2.04; O -0.37 0.91 -2.93; Si 2.53 1.54 1.18; O -2.46 1.70 -1.22; O -1.42 2.82 0.97; Si 0.00 -2.49 -2.17; O 2.85 0.05 1.71; O -1.02 1.16 2.96; Si -2.64 -1.82 -1.08; O -0.24 3.07 -1.43; Si -1.63 2.93 -0.62; O 1.40 -2.84 -1.51; O -1.64 -1.50 2.74; O -2.99 -1.88 0.47"}, "cell 2": {"from_its_crystal_eV": 2.52, "film's_bonds_changed": {"broken": {"O–H": 1}}, "neighbours_Å": "H 1.50, O 2.00, O 2.22, O 2.29", "guest's_Bader_charge_e": 0.58, "cell's_moment_μB": 0, "highest_filled_level": {"over_the_film's_valence_edge_eV": 2.46, "share_on_the_guest": 0.76}, "lowest_empty_level": {"over_the_film's_valence_edge_eV": 5.34, "share_on_the_guest": 0.45}, "atoms_within_3.6_Å_of_the_guest_xyz": "H -1.31 0.60 -0.39; O -0.56 -1.62 -1.02; O 0.57 1.90 0.99; O 2.00 -0.95 0.56; H 1.95 -1.68 1.21; O 2.70 0.04 -1.74; Si -0.62 2.58 1.95; Si 1.93 2.71 0.44; Si 3.21 -0.88 -0.51; Si -0.42 -3.19 -1.05; O -2.10 -0.87 2.56; O 2.06 2.56 -1.17; O -1.25 1.54 2.99"}, "cell 3": {"from_its_crystal_eV": 2.57, "film's_bonds_changed": {"broken": {"O–H": 1}, "made": {"Si–O": 1}}, "neighbours_Å": "H 1.50, O 2.06, O 2.20, O 2.25", "guest's_Bader_charge_e": 0.58, "cell's_moment_μB": 0, "highest_filled_level": {"over_the_film's_valence_edge_eV": 1.86, "share_on_the_guest": 0.79}, "lowest_empty_level": {"over_the_film's_valence_edge_eV": 4.55, "share_on_the_guest": 0.47}, "atoms_within_3.6_Å_of_the_guest_xyz": "H 0.92 -1.18 -0.06; O 1.03 1.26 -1.26; O -1.47 -1.33 0.96; O -0.97 2.01 -0.32; Si -0.56 2.19 -1.95; O 1.10 0.73 2.70; Si -2.43 -1.79 -0.32; O -2.82 -0.48 -1.18; O -1.16 0.89 -2.73; Si 2.58 1.07 -1.69; O -0.87 2.49 2.19; Si -1.88 -1.27 2.58; O -1.58 -2.78 -1.28; Si 0.71 2.29 2.52; Si -1.57 3.00 0.81; O 2.70 -0.41 -2.33; O 1.60 2.93 1.33"}}}, "+1": {"mean_from_its_crystal_eV": {"r²SCAN": 2.47, "r²SCAN+rVV10": 2.42, "PBEsol": 3.03}, "mean_from_the_free_atom_eV": {"r²SCAN": -1.62, "r²SCAN+rVV10": -2.02, "PBEsol": -1.41, "HSE06": -1.26, "DD-PBE0": -1.82}, "r²SCAN_lowest_sites": {"cell 1": {"from_its_crystal_eV": 2.46, "charge_correction_in_that_eV": 0.37, "film's_bonds_changed": "none", "neighbours_Å": "O 2.15, O 2.19, O 2.39, O 2.46", "guest's_Bader_charge_e": 0.66, "cell's_moment_μB": 1.0, "guest's_Hirshfeld_moment_μB": 0.82, "highest_filled_level": {"over_the_film's_valence_edge_eV": 1.26, "share_on_the_guest": 0.91}, "lowest_empty_level": {"over_the_film's_valence_edge_eV": 3.05, "share_on_the_guest": 0.79}, "atoms_within_3.6_Å_of_the_guest_xyz": "O 0.07 -2.04 -0.66; O -0.60 2.08 0.37; O 2.31 0.46 -0.42; O -2.42 0.38 -0.23; H 0.80 -2.15 -1.30; H -0.77 2.34 1.31; Si -1.94 1.91 -0.58; O 0.19 0.15 -3.10; O -1.49 1.95 -2.11; Si 3.12 -0.98 -0.41; Si -0.13 -3.31 0.37; Si 2.86 1.70 0.52; O 2.84 -1.45 1.10; O 2.35 1.53 2.00"}, "cell 2": {"from_its_crystal_eV": 2.43, "charge_correction_in_that_eV": 0.4, "film's_bonds_changed": "none", "neighbours_Å": "O 2.25, O 2.25, O 2.47, O 2.48", "guest's_Bader_charge_e": 0.71, "cell's_moment_μB": 1.0, "guest's_Hirshfeld_moment_μB": 0.85, "highest_filled_level": {"over_the_film's_valence_edge_eV": 1.3, "share_on_the_guest": 0.92}, "lowest_empty_level": {"over_the_film's_valence_edge_eV": 2.95, "share_on_the_guest": 0.82}, "atoms_within_3.6_Å_of_the_guest_xyz": "O -1.55 -0.54 1.53; O 1.54 0.51 -1.56; O 1.28 1.54 1.44; O -1.06 -1.78 -1.37; H 2.35 0.01 -1.38; H -1.69 0.18 2.15; O -1.49 0.34 -2.80; O 2.40 -0.78 2.02; O -0.96 -2.97 0.93; O 0.58 3.22 -0.37; O -1.80 2.46 -1.32; Si 1.92 0.65 2.66; Si -1.59 -2.10 2.12; Si -1.44 -1.26 -2.87; Si -1.56 -3.11 -0.57; Si 1.48 3.10 0.94"}, "cell 3": {"from_its_crystal_eV": 2.52, "charge_correction_in_that_eV": 0.4, "film's_bonds_changed": "none", "neighbours_Å": "O 2.19, O 2.20, O 2.53", "guest's_Bader_charge_e": 0.71, "cell's_moment_μB": 1.0, "guest's_Hirshfeld_moment_μB": 0.86, "highest_filled_level": {"over_the_film's_valence_edge_eV": 1.27, "share_on_the_guest": 0.91}, "lowest_empty_level": {"over_the_film's_valence_edge_eV": 2.59, "share_on_the_guest": 0.83}, "atoms_within_3.6_Å_of_the_guest_xyz": "O 0.89 -1.90 -0.60; O -0.66 2.10 -0.08; O 1.77 0.29 1.79; O 2.02 -0.07 -1.93; H 0.88 -2.71 -0.06; O -1.66 -0.95 2.21; Si 2.40 -1.40 -1.08; Si -1.63 2.29 -1.43; H 1.70 0.89 2.54; Si 0.21 3.25 0.74; O -2.16 -2.62 0.07; O -0.93 1.73 -2.77; O -2.91 1.35 -1.17; O 3.28 -1.14 0.24; Si 2.82 -0.97 1.80; Si -1.91 -2.48 1.65"}}}, "+2": {"mean_from_its_crystal_eV": {"r²SCAN": 5.42, "r²SCAN+rVV10": 5.29, "PBEsol": 5.61}, "mean_from_the_free_atom_eV": {"r²SCAN": 1.32, "r²SCAN+rVV10": 0.85, "PBEsol": 1.17, "HSE06": 1.56, "DD-PBE0": 0.88}, "r²SCAN_lowest_sites": {"cell 1": {"from_its_crystal_eV": 5.24, "charge_correction_in_that_eV": 1.53, "film's_bonds_changed": "none", "neighbours_Å": "O 2.02, O 2.03, O 2.04, O 2.06", "guest's_Bader_charge_e": 1.05, "cell's_moment_μB": 0, "highest_filled_level": {"over_the_film's_valence_edge_eV": -1.34, "share_on_the_guest": 0.62}, "lowest_empty_level": {"over_the_film's_valence_edge_eV": 0.49, "share_on_the_guest": 0.62}, "atoms_within_3.6_Å_of_the_guest_xyz": "O -0.55 -1.84 -0.64; O -1.97 0.40 0.28; O 1.99 -0.13 -0.45; O 0.52 1.51 1.31; H -2.02 1.38 0.42; H 2.15 0.38 -1.26; H -0.63 -2.01 -1.60; O 0.15 -0.73 2.60; Si 0.64 0.78 2.84; Si -1.78 -2.64 0.26; Si 0.19 3.08 0.85; O -1.36 3.04 0.33; Si -3.34 -0.34 -0.40; O -1.66 -2.34 1.82; Si 3.31 -1.08 0.08; Si -1.30 -1.32 3.01"}, "cell 2": {"from_its_crystal_eV": 5.43, "charge_correction_in_that_eV": 1.59, "film's_bonds_changed": "none", "neighbours_Å": "O 2.06, O 2.08, O 2.13, O 2.17", "guest's_Bader_charge_e": 1.07, "cell's_moment_μB": 0, "lowest_empty_level": {"over_the_film's_valence_edge_eV": -0.06, "share_on_the_guest": 0.62}, "atoms_within_3.6_Å_of_the_guest_xyz": "O -1.30 -0.41 1.55; O 1.33 0.50 -1.52; O 1.11 1.35 1.22; O -0.96 -1.53 -1.21; H -1.05 0.20 2.28; H 2.16 0.03 -1.34; O -1.53 0.50 -2.69; Si 1.78 0.57 2.57; O 2.27 -0.88 2.04; O -0.98 -2.90 0.96; Si -1.45 -1.09 -2.76; O 0.46 3.27 -0.37; Si -1.57 -2.01 2.16; Si -1.57 -2.96 -0.54; Si 1.36 3.03 0.91; O -1.92 2.66 -1.33; Si 1.38 1.48 -2.94"}, "cell 3": {"from_its_crystal_eV": 5.58, "charge_correction_in_that_eV": 1.63, "film's_bonds_changed": "none", "neighbours_Å": "O 2.19, O 2.19, O 2.23, O 2.28", "guest's_Bader_charge_e": 1.21, "cell's_moment_μB": 2.0, "guest's_Hirshfeld_moment_μB": 1.51, "lowest_empty_level": {"over_the_film's_valence_edge_eV": -0.82, "share_on_the_guest": 0.75}, "atoms_within_3.6_Å_of_the_guest_xyz": "O 0.99 -1.75 -0.87; O 1.71 0.30 1.33; O -0.47 2.13 -0.47; O -1.33 -0.83 1.66; H 1.69 1.11 1.88; H 1.02 -2.61 -0.40; O 2.09 0.05 -2.28; Si 2.50 -1.28 -1.46; O -1.94 -2.54 -0.37; Si -1.74 -2.42 1.22; Si -1.46 2.36 -1.84; Si 2.92 -0.88 1.40; Si 0.41 3.33 0.33; O -2.72 1.40 -1.56; O 0.58 2.88 1.87; Si -0.95 -0.63 3.33; O 3.40 -1.02 -0.14; O 2.14 -2.23 1.80"}}}}, "run_times": ["the guest's starting places, by geometry alone, 3 runs: 10 to 11 s each on 4 vCPUs (AMD EPYC 9755).", "relaxations with a learned potential, and not DFT, 24 runs (118 atoms): 7 to 27 s each on one shared H100.", "relaxations at each charge, in r²SCAN at the searches' cutoff, in our DFT code, 3 runs (118 atoms): 145 to 166 s each on one H100.", "relaxations at each charge, in r²SCAN at the searches' cutoff, in our DFT code, 4 runs (118 atoms): 87 to 180 s each on 4 vCPUs (AMD EPYC 9755).", "single points in r²SCAN, then r²SCAN+rVV10, then PBEsol, with the search for lower states, in our DFT code, 15 runs (117 to 118 atoms): 43 to 363 s each on 8 vCPUs (AMD EPYC, AMD EPYC 9755, Intel Xeon).", "single points in HSE06, then DD-PBE0, with the search for lower states, in our DFT code, 3 runs (117 atoms): 13 to 15 s each on one H200.", "relaxations of the film with the guest taken out, in r²SCAN at the searches' cutoff, in our DFT code, 3 runs (117 atoms): 439 to 603 s each on 4 vCPUs (AMD EPYC 9755).", "single points in r²SCAN, with the search for lower states, in our DFT code, 3 runs (117 atoms): 59 to 168 s each on 8 vCPUs (AMD EPYC 9755).", "single points in HSE06, then DD-PBE0, with the search for lower states, in our DFT code, 8 runs (118 atoms): 31 to 67 s each on one H100.", "single points in HSE06, then DD-PBE0, with the search for lower states, in our DFT code, 4 runs (118 atoms): 1,001 to 1,708 s each on 16 vCPUs (AMD EPYC 9755).", "the free atom in r²SCAN, in our DFT code (1 atoms): 465 s on 8 vCPUs (AMD EPYC).", "the free atom in r²SCAN+rVV10, in our DFT code (1 atoms): 400 s on 8 vCPUs (AMD EPYC).", "the free atom in PBEsol, in our DFT code (1 atoms): 123 s on 8 vCPUs (AMD EPYC).", "the free atom in HSE06, in our DFT code (1 atoms): 120 s on 8 vCPUs (AMD EPYC).", "the free atom in DD-PBE0, in our DFT code (1 atoms): 153 s on 8 vCPUs (AMD EPYC 9755).", "the guest's own crystal, relaxed in r²SCAN, in our DFT code (1 atoms): 10 s on 8 vCPUs (AMD EPYC).", "the guest's own crystal, relaxed in r²SCAN+rVV10, in our DFT code (1 atoms): 13 s on 8 vCPUs (AMD EPYC).", "the guest's own crystal, relaxed in PBEsol, in our DFT code (1 atoms): 11 s on 8 vCPUs (AMD EPYC)."]}